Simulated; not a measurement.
{"formula": "HgZnS2", "space_group": "R3m", "property": "relaxed structure and formation energy", "method": {"name": "r²SCAN", "program": "dft", "known_error": "On compounds other than oxides and halides in our tests, it missed measured formation enthalpies by 0.06 eV per atom and volumes by 1.6% on average. Its competing phases and elements may have used any of our builds. Put on one zero, their energies agreed within 0.13 meV per atom in nine of ten, but about one magnetic run in fifty ended in another state."}, "notes": ["A learned potential took the relaxation's first steps, and DFT finished it. No distortion of lower symmetry was looked for, except any that an order of spins or orbitals brings, so the crystal may be unstable against one.", "The values with spin–orbit coupling rest on a further run, with no atom moved. All the others leave it out.", "The hull is built from a list of measured and predicted phases of these elements, in the same method. Most of those were relaxed by a learned potential and then loosely by DFT, which in a few left the potential's cell as it was.", "A label such as S1 counts that element's sites, in the structure's order.", "The formation energy is relative to solid Hg, hcp Zn and orthorhombic S₈.", "The relaxed crystal is itself among the listed phases, one from the Materials Project."], "caution": "Some of these results are doubtful; see the notes after them.", "structure": {"cell": {"a": 3.974, "c": 19.831}, "sites": [["Hg", "3a", 0, 0, 0], ["Zn", "3a", 0, 0, 0.4956], ["S", "3a", 0, 0, 0.1272], ["S", "3a", 0, 0, 0.6123]], "relaxed_in": "r²SCAN", "before_relaxation": {"source": "a calculated one from the Materials Project", "space_group": "R3m", "cell": {"a": 4.037, "c": 19.951}, "sites": [["Hg", "3a", 0, 0, 0], ["Zn", "3a", 0, 0, 0.4963], ["S", "3a", 0, 0, 0.1284], ["S", "3a", 0, 0, 0.6138]]}}, "values": {"formation_energy_eV_per_atom": -0.558, "energy_above_hull_meV_per_atom": 53, "cohesive_energy_eV_per_atom": 2.52, "band_gap_eV": 0.79, "gap_is_direct": true, "least_direct_gap_eV": 0.79, "density_g_per_cm3": 6.06, "volume_Å3_per_atom": 22.6, "magnetic_order": "none", "formation_energy_with_spin_orbit_eV_per_atom": -0.567, "band_gap_with_spin_orbit_eV": 0.77, "least_direct_gap_with_spin_orbit_eV": 0.77, "dimensions_of_bonding": 3, "is_polar": true, "nearest_neighbours_Å": {"Zn–S": 2.31, "Hg–S": 2.52}, "neighbours": {"Hg": "4 S (1 at 2.52 and 3 at 2.54 Å) [HgS₄ tetrahedron, angles 103 to 115°]", "Zn": "4 S (1 at 2.31 and 3 at 2.40 Å) [ZnS₄ tetrahedron]", "S1": "3 Zn at 2.40 Å and 1 Hg at 2.52 Å", "S2": "1 Zn at 2.31 Å and 3 Hg at 2.54 Å"}, "shortest_distances_of_other_pairs_Å": {"Hg–Zn": 3.95, "Hg–Hg": 3.97, "Zn–Zn": 3.97}, "lowest_mixture_of_other_formulas": [{"formula": "HgS", "space_group": "P3_221", "share_of_atoms": 0.5, "formation_energy_eV_per_atom": -0.24, "structure_is_from": "the Materials Project"}, {"formula": "ZnS", "space_group": "F-43m", "share_of_atoms": 0.5, "formation_energy_eV_per_atom": -0.982, "structure_is_from": "the Materials Project"}], "energy_above_that_mixture_meV_per_atom": 53}, "notes_on_the_results": {"notes": ["Through its 4 S, Hg shares corners with 6 Hg (Hg–S–Hg 103°) and 6 Zn. Through its 4 S, Zn shares corners with 6 Hg and 6 Zn (Zn–S–Zn 112°).", "Another structure of this formula, one built by analogy in space group P-4m2, lies 20 meV per atom below the crystal. That structure has a formation energy of −0.577 eV per atom and 22.6 Å³ per atom, and is listed with 4 atoms in its primitive cell. On its own mesh of k-points, that structure's gap is 0.9 eV in r²SCAN (a full calculation, which looks between those k-points, may find it up to 1 eV narrower, or closed).", "No moments survive from a start with parallel spins.", "The band gap is direct, at Γ.", "Without spin–orbit coupling, a narrow gap in r²SCAN of a compound of Sb, Te, Hg or Tl can be too wide as well as too narrow."]}, "run_times": {"relaxation_and_ground_state": ["The learned potential PET-MAD, first guess at the structure, which DFT may not use (4 atoms): 17 s on 4 vCPUs (Intel Xeon).", "r²SCAN single point, 4 runs (4 atoms): from 4 s (108 k-points, spin-polarised) to 7 s (196 k-points) on 4 vCPUs, summing to 25 s.", "r²SCAN relaxation (4 atoms, 242 k-points, 5 steps): 6 s on 4 vCPUs (AMD EPYC 9R45).", "r²SCAN single point with band energies, 4 runs (4 atoms, 256 k-points): from 4 s (bands at 12 k-points) to 35 s (bands at 150 k-points) on 4 vCPUs, summing to 50 s.", "r²SCAN+SOC single point with band energies (4 atoms, 196 k-points, bands at 8 k-points): 10 s on 4 vCPUs (Intel Xeon 6975P-C).", "Together these used 7.2 vCPU-minutes."]}}